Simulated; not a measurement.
{"formula": "La3YO6", "space_group": "R-3", "property": "point defect", "of": {"defect": "interstitial O"}, "method": {"name": "HSE06 supercell at one k-point, with the atoms held where r²SCAN left them after a search in PBEsol, and corrected for its size", "program": "VASP 6.6.1, with our DFT code for the band gap and the permittivities, and pydefect 0.10.1 for the correction", "known_error": "This sort of defect wasn't checked systematically, but donors' levels deeper than 0.1 eV were 0.3 eV from measured ones on average, and anion vacancies' 0.5 eV."}, "notes": ["Charges from +2 to −2 were calculated, in a supercell of 60 atoms whose images lie 10.1 Å apart. There, at one mean-value k-point, away from Γ, VASP relaxed 19 defect structures with PBEsol, and then, with r²SCAN, the best at each charge that the defect held. A relaxation stops, often at its first step in the second functional, once it is predicted to gain under 4 meV more in the first or 8 meV in the second, and that gain is counted. One that runs out of steps may have up to 50 meV left. The size correction (after Kumagai and Oba) uses a static permittivity of 14.9 to 16.6 by axis.", "Each charge's spin was chosen at a k-point that splits degenerate levels, and in PBEsol unless another came close there, so a higher one may be the true one. Only its likeliest places were calculated, so a lower one may have been missed. Only the nearest neighbours are listed, so longer bonds may be left out.", "The remaining notes are on the crystal's structure and ground state.", "The gap in r²SCAN is typically 20 to 30% too narrow, by our tests."], "caution": "Some of these results are doubtful; see the notes after them.", "values": {"host_band_gap_eV": 5.38, "stable_charges": [0, -2], "further_charges_may_be_stable": true, "transition_levels": [{"charges": "0/-2", "above_valence_band_eV": 2.12, "below_conduction_band_eV": 3.27}]}, "structure": {"cell": {"a": 10.145, "c": 11.787}, "sites": [["La", "18f", 0.0384, 0.2661, 0.2089], ["Y", "3a", 0, 0, 0], ["Y", "3b", 0, 0, 0.5], ["O", "18f", 0.0274, 0.1845, 0.8776], ["O", "18f", 0.0303, 0.2121, 0.4056]], "relaxed_in": "r²SCAN", "starting_structure": "a calculated one from the Alexandria database"}, "ground_state": {"method": "r²SCAN", "program": "our DFT code", "energy_above_hull_meV_per_atom": 4, "magnetic_order": "none"}, "notes_on_the_results": {"notes": ["VASP then ran HSE06 on five of the defect's structures and on the perfect cell, with the atoms held. Those are the states that were stable in r²SCAN or might become so, and the hybrid hasn't tested any other charge. The valence-band top is the perfect cell's highest level, moved by r²SCAN's step from its k-point to the true top, and the gap of 5.4 eV is HSE06's by our DFT code.", "A charge of +1 isn't counted, since its last carriers may belong to the host, and stay near the defect only in so small a cell. But it may be a real state of the defect.", "As the Fermi level rises through the gap, the defect's charge seems to go from +1 to 0, then −2. (+1/0) isn't settled, and came out 0.17 eV above the valence-band top and 5.21 eV below the conduction-band bottom. (0/−2) lies 2.12 eV above the valence-band top and 3.27 eV below the conduction-band bottom. It takes more than one electron at once (negative U), and there the charge −1 lies 0.65 eV higher.", "Counting from the valence-band top, the study from r²SCAN's energies, in the same gap, has (0/−2) at 1.99 eV.", "At a charge of −2, it has 1 Y at 2.23 Å, 3 La at 2.44 Å and 3 O at 2.71 Å. At a charge of 0, it has 1 O at 1.50 Å. At a charge of +1, with one unpaired electron and 44% of the atoms' spin on two O, it has 1 O at 1.49 Å.", "In HSE06 some of the charge is in a band at a charge of +2, so that state is left out.", "At a charge of +1, HSE06 leaves a force of 1.5 eV/Å, net of any in the perfect cell, on an atom, so that state might gain up to some tenths of an eV by relaxing.", "Much of the conduction-band bottom lies on La, whose 4f levels r²SCAN misplaces, so the defect's levels are less sure than usual.", "HSE06 often makes so wide a gap too narrow, by a few tenths of an eV or, in the widest, by over 2 eV, so levels may lie further from one edge or both than is given, and one just inside the true gap may be missed.", "The remaining notes are on the crystal's structure and ground state.", "Learned potentials relaxed some other structures of this formula and put them higher, and DFT didn't calculate them, so one may still be lower."]}, "run_times": {"this_property": ["Our DFT code, r²SCAN single point (20 atoms, 32 k-points): 11 s on 4 vCPUs (Intel Xeon 6975P-C).", "Our DFT code, HSE06 single point with band energies (20 atoms, 3×3×3 k-mesh, bands at 1 k-point): 72 s on 16 vCPUs (AMD EPYC).", "Our DFT code, r²SCAN single point with band energies (20 atoms, 54 k-points, bands at 4 k-points): 6 s on 16 vCPUs (AMD EPYC).", "Our DFT code, r²SCAN DFPT Γ-point phonons, permittivity and Born charges with their ground state (20 atoms, 32 k-points, further k-points of its own for the field's response): 32 s on 16 vCPUs (AMD EPYC).", "pydefect, finite-size charge corrections, 20 runs: 2 to 3 s each on 4 vCPUs (AMD EPYC), summing to 41 s.", "Its runs, timed or not, include those on the perfect crystal, and the semilocal search for the defect's structures."]}}